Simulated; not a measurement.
{"formula": "MgNiCrO(PO4)2", "space_group": "Pnma", "property": "band gap", "method": {"name": "HSE06, without phonons or spin–orbit coupling", "program": "dft", "known_error": "In our tests on 44 magnetic insulators of 3d metals, HSE06 missed the measured gap, mostly an edge of absorption, by 0.7 eV on average, and was usually too wide."}, "notes": ["The remaining notes are on the crystal's structure and ground state.", "r²SCAN+U can choose the wrong magnetic order, or give one to a crystal that really has none."], "structure": {"cell": {"a": 13.877, "b": 6.205, "c": 7.295}, "sites": [["Mg", "4c", 0.2249, 0.25, 0.0771], ["Ni", "4a", 0, 0, 0], ["Cr", "4c", 0.1172, 0.25, 0.6466], ["P", "4c", 0.3045, 0.25, 0.6159], ["P", "4c", 0.4321, 0.25, 0.1473], ["O", "4c", 0.0132, 0.25, 0.4907], ["O", "4c", 0.0542, 0.25, 0.8492], ["O", "4c", 0.2272, 0.25, 0.4636], ["O", "4c", 0.2399, 0.25, 0.7932], ["O", "4c", 0.4762, 0.25, 0.3373], ["O", "8d", 0.1383, 0.5612, 0.6232], ["O", "8d", 0.1385, 0.5376, 0.1106]], "relaxed_in": "r²SCAN+U (U = 2.4 eV on Ni and 1 eV on Cr)", "starting_structure": "a calculated one from the Materials Project"}, "values": {"band_gap_eV": 2.46, "gap_type": "direct", "valence_top_at": "Γ", "conduction_bottom_at": "Γ", "least_direct_gap_eV": 2.46, "sizes_of_the_largest_moments_within_atomic_spheres_μB": {"Ni": 1.73, "Cr": 1.67, "O": 0.24}}, "ground_state": {"method": "r²SCAN+U", "program": "dft", "energy_above_hull_meV_per_atom": 52, "band_gap_eV": 0.95, "magnetic_order": "ferrimagnetic"}, "notes_on_the_results": {"notes": ["Both edges belong to the spin of the negative moments."]}, "run_times": {"this_property": ["HSE06 single point with band energies (56 atoms, 18 k-points, bands at 6 k-points, spin-polarised): 2.8 min on 32 vCPUs (Intel Xeon)."]}}